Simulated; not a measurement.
{"formula": "FeAsTe", "space_group": "P2_1/c", "property": "electric field gradients and quadrupole couplings", "method": {"name": "r²SCAN", "program": "dft", "known_error": "In our tests on 74 crystals, 83 quadrupole couplings of various elements lay typically 10% from the measured ones, and within 25% four times in five, though small ones can be far off."}, "notes": ["The gradients are for atoms at rest. Vzz is the tensor's principal value of largest size. A coupling is the size of eQVzz/h, for the isotope's tabulated quadrupole moment Q (Stone, IAEA, INDC(NDS)-0833, 2021).", "Spin–orbit coupling is left out, which can move the gradients at and beside Te. In our tests it moved some heavy elements' by next to nothing, and Bi's in Bi₂Se₃ by over half."], "caution": "Some of these results are doubtful; see the notes after them.", "values": {"sites": {"Fe": {"Vzz_1e21_V_per_m2": 3.72, "asymmetry": 0.76}, "As": {"Vzz_1e21_V_per_m2": -20.7, "asymmetry": 0.8, "Vzz_axis": "at 35° to its shortest bond (to Fe)", "isotope": "75As", "quadrupole_coupling_size_MHz": 156, "highest_NQR_line_MHz": 85.8}, "Te": {"Vzz_1e21_V_per_m2": 13.2, "asymmetry": 0.67}}}, "structure": {"cell": {"a": 6.201, "b": 6.102, "c": 6.226, "beta": 114.13}, "sites": [["Fe", "4e", 0.2146, 0.0094, 0.2078], ["As", "4e", 0.1431, 0.1478, 0.8376], ["Te", "4e", 0.3464, 0.6284, 0.1342]], "relaxed_in": "r²SCAN", "starting_structure": "a calculated one from the Materials Project"}, "ground_state": {"method": "r²SCAN", "program": "dft", "energy_above_hull_meV_per_atom": 0, "magnetic_order": "none"}, "notes_on_the_results": {"notes": ["By Löwdin's projections, As's p orbital along the axis of Vzz holds 1.33 electrons, and the two across it 1.09 each on average. These counts move charge from anions to cations, so they compare only between sites with like neighbours, and to about 0.03 electron. They can explain a change of tens of percent in a gradient, but no smaller one.", "Where the asymmetry is near 1, Vzz's sign and axis say little.", "The remaining notes are on the crystal's structure and ground state.", "Without spin–orbit coupling, a narrow gap in r²SCAN of a compound of Sb, Te, Hg or Tl can be too wide as well as too narrow."]}, "run_times": {"this_property": ["r²SCAN single point with electric field gradients (12 atoms, 180 k-points): 40 s on 4 vCPUs (Intel Xeon).", "r²SCAN single point (12 atoms, 180 k-points): 61 s on 4 vCPUs (Intel Xeon).", "Together these used 6.7 vCPU-minutes."]}}